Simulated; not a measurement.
{"formula": "MgCO3", "space_group": "P321", "property": "orbital make-up of the electronic states", "method": {"name": "r²SCAN, with Löwdin's projections of the states", "program": "our DFT code", "known_error": "In our tests on 61 crystals, our DFT code and VASP agreed within 0.05 eV on a centre and 1 point on a share nine times in ten, but another choice of orbitals often changes a share by 10 to 60% of itself, and typically moves a centre by 0.1 eV, or by 0.3 for an early metal's d and 0.7 for a metal's p."}, "notes": ["Our DFT code projects the states on free atoms' orbitals, made orthogonal by Löwdin's method, and our own script averages over energy, so counts and shares are approximate.", "A shell's centre is the mean energy of the middle 80% of its filled states, over all its element's atoms, and its marks are the means around their 10% and 90% points. Its count includes its share of the bonds, so a formally empty shell has one too.", "What a shell has below the lowest energy that is counted, as in the 2s bands of N, O and F, is left out, so its count can be short.", "Energies are from the valence-band top, and states are counted down to −12 eV. A shell may have gaps between its marks, so its centre is a mean and needn't be a level. Weight in a distant band can pull a mark far out, and the centre too.", "The shares of the highest filled and the lowest empty state are means over any states that are degenerate with them. Those within 0.3 eV can differ, since a flatter band nearby can outweigh that state.", "The rest of the states lies in shells that aren't named, such as most elements' outer s, or in no orbital, as between the atoms. Most metals' empty p shells aren't projected on, so their neighbours' counts and shares take in part of that weight.", "The remaining notes are on the crystal's structure and ground state.", "The gap in r²SCAN is typically 20 to 30% too narrow, by our tests."], "values": {"filled_shells": {"C 2p": {"electrons_per_atom": 1.4, "centre_eV": -6.01, "lower_mark_eV": -6.7, "upper_mark_eV": -4.7}, "O 2p": {"electrons_per_atom": 4.9, "centre_eV": -3.14, "lower_mark_eV": -7.1, "upper_mark_eV": -0.5}}, "shares_within_0.3_eV_of_the_valence_band_top_percent": {"O 2p": 98, "C 2p": 1, "the rest": 1}, "shares_within_0.3_eV_of_the_conduction_band_bottom_percent": {"C 2p": 50, "O 2p": 27, "the rest": 23}, "shares_of_the_highest_filled_state_percent": {"O 2p": 99, "C 2p": 1, "the rest": 1}, "shares_of_the_lowest_empty_state_percent": {"C 2p": 48, "O 2p": 24, "the rest": 28}}, "structure": {"cell": {"a": 4.62, "c": 7.644}, "sites": [["Mg", "1a", 0, 0, 0], ["Mg", "2d", "1/3", "2/3", 0.3366], ["C", "1b", 0, 0, 0.5], ["C", "2d", "1/3", "2/3", 0.8262], ["O", "3f", 0.7221, 0, 0.5], ["O", "6g", 0.0566, 0.3875, 0.8266]], "relaxed_in": "r²SCAN", "starting_structure": "a guess, made by putting other elements into another crystal's structure, and relaxing or resizing it with learned potentials"}, "ground_state": {"method": "r²SCAN", "program": "our DFT code", "energy_above_hull_meV_per_atom": 28, "magnetic_order": "none"}, "notes_on_the_results": {"notes": ["The remaining notes are on the crystal's structure and ground state.", "The crystal lies 28 meV per atom above another structure of this formula, a measured one (COD 9000971) in space group R-3c."]}, "run_times": {"this_property": ["Our DFT code, r²SCAN single point with density of states (15 atoms, 144 k-points, 1,568-point k-mesh for the density of states): 14 s on 16 vCPUs (AMD EPYC)."]}}